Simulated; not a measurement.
{"formula": "Sr3AlAs3", "space_group": "Cmce", "property": "core-level binding energy in X-ray photoemission", "of": {"line": "As 3d5/2"}, "method": {"name": "HSE06 without the valence electrons' spin–orbit coupling, with a core electron taken out of one atom in a supercell of 56 atoms, and the valence electrons relaxed (ΔSCF)", "program": "dft", "known_error": "In our tests without moments, this calculation in HSE06 put 15 measured lines of elements past Ti too low by 0.4 to 2.8 eV, so only differences between one element's crystals should be set against measurements."}, "notes": ["The hole leaves the supercell charged. The DFT code adds 0.22 eV for its periodic images, with the electrons' permittivity of 7.4 to 8.1 that it gives in r²SCAN.", "Counted from the valence band's top, an energy tells as much of that top as of the atom's charge, and a spectrum that is counted from the Fermi level would lie higher.", "The sites of As are numbered as the structure lists them, and a value without a site is the mean over its atoms.", "The energies are the calculation's own, with no measured line to set their scale. In the supercell, the DFT code's search for a lower state of the electrons was off. Satellites, vibrations and surfaces are left out.", "The remaining notes are on the crystal's structure and ground state.", "The gap in r²SCAN+rVV10 is typically 20 to 30% too narrow, by our tests."], "caution": "The crystal's structure or ground state is in some doubt; see the notes after the results.", "values": {"binding_energy_from_the_valence_band_top_eV": 38.97, "binding_energy_from_the_valence_band_top_by_site_eV": {"As1": 39.3, "As2": 38.8}, "counted_from": "the valence band's top"}, "structure": {"cell": {"a": 19.129, "b": 6.564, "c": 12.688}, "sites": [["Sr", "8f", 0, 0.174, 0.1512], ["Sr", "16g", 0.1769, 0.1877, 0.8687], ["Al", "8d", 0.4153, 0, 0], ["As", "8f", 0, 0.2096, 0.3976], ["As", "16g", 0.1586, 0.2042, 0.6201]], "relaxed_in": "r²SCAN+rVV10", "starting_structure": "a measured one from the Crystallography Open Database"}, "ground_state": {"method": "r²SCAN+rVV10", "program": "dft", "energy_above_hull_meV_per_atom": 0, "magnetic_order": "none"}, "notes_on_the_results": {"notes": ["The same calculation in plain r²SCAN gives a mean of 40.07 eV. Part of that difference is the core's own, and alike in all of the element's crystals.", "The remaining notes are on the crystal's structure and ground state.", "Learned potentials relaxed some other structures of this formula and put them higher, and DFT didn't calculate them, so one may still be lower."]}, "run_times": {"this_property": ["HSE06 single point (28 atoms, 12 k-points): 47 s on 16 vCPUs (AMD EPYC).", "r²SCAN DFPT permittivity and Born charges with their ground state (28 atoms, 45 k-points, further k-points of its own for the field's response): 5.8 min on 16 vCPUs (AMD EPYC).", "pydefect, image-charge correction: 2 s on 4 vCPUs (AMD EPYC).", "HSE06 ΔSCF core-level binding energy from a ground state and a spin-polarised core-hole run, 2 runs (56 atoms, 6 k-points): 55 to 59 min each on 32 vCPUs (Intel Xeon).", "r²SCAN+rVV10 single point (28 atoms, 12 k-points): 19 s on 4 vCPUs (AMD EPYC).", "r²SCAN single point (28 atoms, 12 k-points): 26 s on 4 vCPUs (AMD EPYC).", "r²SCAN ΔSCF core-level binding energy from a ground state and a spin-polarised core-hole run, 2 runs (56 atoms, 6 k-points): 2.5 to 3.0 min each on 16 vCPUs (AMD EPYC).", "Together these used 64 vCPU-hours."]}}